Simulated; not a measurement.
{"formula": "CaMgSi", "space_group": "Pnma", "property": "quasiparticle band gap", "method": {"name": "G₀W₀ from HSE06, without phonons or spin–orbit coupling", "program": "dft"}, "notes": ["The DFT code gives the quasiparticle levels, and our own scripts extrapolate them in plane waves and k-points and interpolate them onto a denser mesh of k-points.", "Coordinates of k are in the reciprocal axes of the conventional cell."], "caution": "Some of these results are doubtful; see the notes after them.", "structure": {"cell": {"a": 7.473, "b": 4.426, "c": 8.272}, "sites": [["Ca", "4c", 0.0189, 0.25, 0.1811], ["Mg", "4c", 0.1435, 0.25, 0.5639], ["Si", "4c", 0.271, 0.25, 0.8861]], "relaxed_in": "r²SCAN", "starting_structure": "a measured one from the Crystallography Open Database"}, "values": {"band_gap_eV": 0.53, "gap_type": "indirect", "valence_top_at": "Γ", "conduction_bottom_at": "zone-boundary point k = (0, 0.5, 0.5)", "least_direct_gap_eV": 0.59, "least_direct_gap_at": "Γ", "numerical_error_eV": 0.06, "quasiparticle_weight_at_valence_top": 0.75, "quasiparticle_weight_at_conduction_bottom": 0.76, "gap_between_the_same_states_in_HSE06_eV": 0.29, "gap_between_the_same_states_with_bare_exchange_eV": 4.2}, "measured": ["Measured: band gap 0.26 eV (photoemission)."], "ground_state": {"method": "r²SCAN", "program": "dft", "energy_above_hull_meV_per_atom": 0, "band_gap_eV": 0.16, "magnetic_order": "none"}, "notes_on_the_results": {"notes": ["Those differ slightly, which adds to the error of any difference between the runs, and can by itself fail a check.", "On 64 k-points, with the screening and the empty bands cut off at 100 eV, G₀W₀'s gap is an unconverged 0.43 eV. Extrapolating the mesh, from 24 and 64 points, changes that by +0.03 eV. Extrapolating the basis, by runs with harder PAW files and cutoffs of up to 260 eV on a coarser mesh, and by a remainder that is fitted to higher cutoffs in small cells, changes it by +0.06 eV. The numerical error is about ±0.06 eV, mostly from the basis.", "A gap as narrow as HSE06's screens too strongly, and one step of GW from it is unreliable.", "The remaining notes are on the crystal's structure and ground state.", "Learned potentials relaxed some other structures of this formula and put them higher, and DFT didn't calculate them, so one may still be lower."], "on_the_method": {"known_error": "We have no test from so narrow a gap in HSE06, and in our tests on six crystals whose gaps in r²SCAN are too narrow to start from, G₀W₀ from HSE06 without spin–orbit coupling was 0.1 to 0.5 eV wider than the measured gap."}}, "run_times": {"this_property": ["G₀W₀@HSE06 quasiparticle energies with their ground state (12 atoms, 24 k-points, 669 bands, 100 eV screening cutoff): 36 s on 16 vCPUs (AMD EPYC).", "G₀W₀@HSE06 quasiparticle energies with their ground state (12 atoms, 64 k-points, 669 bands, 100 eV screening cutoff): 93 s on 60 vCPUs (AMD EPYC).", "G₀W₀@HSE06 quasiparticle energies with their ground state (12 atoms, 2 k-points, 669 bands, 100 eV screening cutoff): 21 s on 4 vCPUs (AMD EPYC).", "HSE06 ground state for G₀W₀, with its SCF unconverged, 3 runs (12 atoms, 2 k-points): 13 to 15 s each on 16 vCPUs (AMD EPYC), summing to 43 s.", "G₀W₀@HSE06 quasiparticle energies with their ground state, 3 runs (12 atoms, 2 k-points): from 2.9 min (716 bands, 105 eV screening cutoff) to 13 min (2,653 bands, 260 eV screening cutoff) on 16 vCPUs (AMD EPYC), summing to 22 min.", "r²SCAN single point with band energies (12 atoms, 90 k-points, bands at 19 k-points): 11 s on 4 vCPUs (AMD EPYC).", "Together these used 7.8 vCPU-hours."]}}